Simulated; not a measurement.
{"formula": "LaCrF6", "space_group": "R-3m", "property": "relaxed structure and formation energy", "method": {"name": "r²SCAN+U (U = 1 eV on Cr)", "program": "dft", "known_error": "On oxides and halides with a U in our tests, it missed measured formation enthalpies by 0.03 eV per atom and volumes by 1% on average. Its competing phases and elements may have used any of our builds. Put on one zero, their energies agreed within 0.13 meV per atom in nine of ten, but about one magnetic run in fifty ended in another state."}, "notes": ["A learned potential took the relaxation's first steps, and DFT finished it. No distortion of lower symmetry was looked for, except any that an order of spins or orbitals brings, so the crystal may be unstable against one.", "The hull is built from a list of measured and predicted phases of these elements, in the same method. Most of those were relaxed by a learned potential and then loosely by DFT, which in a few left the potential's cell as it was.", "The energies of the metals with a U, and of O₂, F₂ and Cl₂, each have a shift that is fitted to measured formation enthalpies.", "In our tests on fluorides of Cr and Co, the method favoured the metal's higher valence by about 0.2 eV per metal atom, which bears on the energy above the hull.", "The formation energy is relative to double hcp La, Cr's fitted energy and F₂'s fitted energy.", "Our list of phases has no other structure of this formula, so none was compared.", "In our tests on five chlorides and bromides, the gap in r²SCAN with a U was up to 1.5 eV too narrow. We have tested no fluoride, whose gap may be several eV too narrow.", "r²SCAN+U can choose the wrong magnetic order, or give one to a crystal that really has none."], "caution": "Some of these results are doubtful; see the notes after them.", "values": {"formation_energy_eV_per_atom": -3.731, "energy_above_hull_meV_per_atom": 53, "band_gap_eV": 3.98, "gap_is_direct": false, "least_direct_gap_eV": 4.02, "density_g_per_cm3": 5.2, "volume_Å3_per_atom": 12.17, "magnetic_order": "ferromagnetic", "kind_of_order_is_decided_in_this_method": false, "net_moment_μB_per_formula_unit": 3.0, "dimensions_of_bonding": 3, "is_polar": false, "nearest_neighbours_Å": {"Cr–F": 1.9, "La–F": 2.58}, "neighbours": {"La": "12 F (6 at 2.58 and 6 at 2.68 Å)", "Cr": "6 F at 1.90 Å [CrF₆ octahedron, angles 84 to 96°]", "F": "1 Cr at 1.90 Å and 2 La at 2.58 and 2.68 Å"}, "shortest_distances_of_other_pairs_Å": {"La–Cr": 3.44}, "lowest_mixture_of_other_formulas": [{"formula": "CrF3", "space_group": "R-3c", "share_of_atoms": 0.5, "formation_energy_eV_per_atom": -3.044, "structure_is_from": "the Materials Project"}, {"formula": "LaF3", "space_group": "P-3c1", "share_of_atoms": 0.5, "formation_energy_eV_per_atom": -4.524, "structure_is_from": "the Materials Project"}], "energy_above_that_mixture_meV_per_atom": 53}, "structure": {"cell": {"a": 7.005, "c": 6.872}, "sites": [["La", "3a", 0, 0, 0], ["Cr", "3b", 0, 0, 0.5], ["F", "18h", 0.1211, 0.8789, 0.6745]], "relaxed_in": "r²SCAN+U (U = 1 eV on Cr)", "before_relaxation": {"source": "a calculated one from the Alexandria database", "space_group": "C2/m", "cell": {"a": 5.752, "b": 7.778, "c": 5.063, "beta": 100.42}, "sites": [["La", "2a", 0, 0, 0], ["Cr", "2d", 0, 0.5, 0.5], ["F", "4i", 0.2186, 0, 0.6561], ["F", "8j", 0.1578, 0.3363, 0.7673]]}}, "notes_on_the_results": {"notes": ["The lowest orders that were compared lie within 1 meV per magnetic atom of each other, so in this method the crystal would order only below about 10 K, if at all, unless other pairs of spins couple more strongly.", "The crystal's relaxation moved far from the starting structure.", "The crystal's relaxation began in space group C2/m with 8 atoms in the primitive cell, and ended within 0.03 Å of the higher symmetry of space group R-3m.", "Through its 12 F, La shares faces with 2 Cr, edges with 6 La, and corners with 6 Cr. Through its 6 F, Cr shares faces with 2 La, and corners with 6 La.", "The magnetic order is undecided, since the lowest states are too close to rank with confidence.", "Occupations of the d shells' natural orbitals, out of 1 for each spin, with U = 1 eV on Cr: Cr, majority 0.98 × 3, 0.25 × 2 and minority 0.20 × 2, 0.09, 0.08 × 2.", "The band gap is indirect, from the zone-boundary point k = (0.5, 0.5, 0) to a point near k = (0.36, 0, 0.25). Both edges of the gap belong to the majority spin. The least direct gap within one spin lies at the zone-boundary point k = (0.5, 0, 0.5). Here k is in the reciprocal axes of the conventional cell."]}, "run_times": {"relaxation_and_ground_state": ["The learned potential PET-OMat, first guess at the structure, which DFT may not use (8 atoms): 11 s on 4 vCPUs (AMD EPYC).", "r²SCAN+U single point, 9 runs: from 7 s (8 atoms, 128 k-points, spin-polarised, light settings) to 12 s (8 atoms, 288 k-points, spin-polarised, light settings) on 4 vCPUs (AMD EPYC), summing to 90 s.", "r²SCAN+U single point, 6 runs (spin-polarised): from 6 s (16 atoms, 120 k-points, light settings) to 12 s (16 atoms, 192 k-points) on 16 vCPUs (AMD EPYC), summing to 51 s.", "r²SCAN+U relaxation, 8 runs (spin-polarised): from 8 s (8 atoms, 96 k-points, 3 steps) to 28 s (32 atoms, 30 k-points, 6 steps) on 16 vCPUs (AMD EPYC), summing to 1.9 min.", "r²SCAN+U single point with band energies, 3 runs (8 atoms, 384 k-points, spin-polarised): from 10 s (bands at 10 k-points) to 11 s (bands at 117 k-points) on 16 vCPUs (AMD EPYC), summing to 32 s.", "Together these used 60 vCPU-minutes."]}}